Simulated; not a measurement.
{"formula": "BaBi2B4O10", "space_group": "P2_1/c", "property": "point defect", "of": {"defect": "O vacancy", "site": ["O", "4e", 0.4385, 0.124, 0.4054]}, "method": {"name": "HSE06 supercell at one k-point, with the atoms held where r²SCAN left them after a search in PBEsol, and corrected for its size", "program": "VASP 6.6.1, with our DFT code for the band gap and the permittivities, and pydefect 0.10.1 for the correction", "known_error": "Seven anion vacancies' levels were 0.5 eV from measured ones on average."}, "notes": ["The remaining notes are on the crystal's structure and ground state.", "With spin–orbit coupling a gap in r²SCAN is usually too narrow, so it needn't be nearer the real one than the gap without."], "caution": "Some of these results are doubtful; see the notes after them.", "structure": {"cell": {"a": 10.173, "b": 6.392, "c": 12.491, "beta": 102.99}, "sites": [["Ba", "4e", 0.1276, 0.0936, 0.3765], ["Bi", "4e", 0.273, 0.6493, 0.6283], ["Bi", "4e", 0.4834, 0.178, 0.6169], ["B", "4e", 0.0063, 0.1094, 0.1048], ["B", "4e", 0.1971, 0.1292, 0.659], ["B", "4e", 0.2166, 0.5842, 0.3276], ["B", "4e", 0.3879, 0.2049, 0.8297], ["O", "4e", 0.0556, 0.5818, 0.6374], ["O", "4e", 0.0889, 0.2353, 0.5766], ["O", "4e", 0.1264, 0.6641, 0.3996], ["O", "4e", 0.1323, 0.0083, 0.73], ["O", "4e", 0.2733, 0.5024, 0.0966], ["O", "4e", 0.2874, 0.7272, 0.7982], ["O", "4e", 0.2889, 0.2124, 0.2257], ["O", "4e", 0.313, 0.0653, 0.8885], ["O", "4e", 0.4385, 0.124, 0.4054], ["O", "4e", 0.4959, 0.0965, 0.7901]], "relaxed_in": "r²SCAN", "starting_structure": "a calculated one from the Materials Project"}, "values": {"host_band_gap_eV": 4.7, "stable_charges": [2, 1, 0], "further_charges_may_be_stable": true, "transition_levels": [{"charges": "+2/+1", "above_valence_band_eV": 2.65, "below_conduction_band_eV": 2.05}, {"charges": "+1/0", "above_valence_band_eV": 2.74, "below_conduction_band_eV": 1.96}]}, "ground_state": {"method": "r²SCAN", "program": "our DFT code", "energy_above_hull_meV_per_atom": 0, "magnetic_order": "none"}, "notes_on_the_results": {"notes": ["Charges from +2 to 0 were calculated, in a supercell of 136 atoms whose images lie 12.0 Å apart. There, at one mean-value k-point, away from Γ, VASP relaxed seven defect structures with PBEsol, and then, with r²SCAN, the best at each charge that the defect held. A relaxation stops, often at its first step in the second functional, once it is predicted to gain under 4 meV more in the first or 8 meV in the second, and that gain is counted. One that runs out of steps may have up to 50 meV left. The size correction (after Kumagai and Oba) uses a static permittivity of 11.1 to 16.0 by axis. Of three sites it is on the one that is lowest at a charge of +2, by 0.04 and 0.41 eV in PBEsol. Its other charges were started only there, and on another site its levels may differ. Of the ten sites that O has, only three were calculated.", "VASP then ran HSE06 on three of the defect's structures and on the perfect cell, with the atoms held. Those are the states that were stable in r²SCAN or might become so, and the hybrid hasn't tested any other charge. The valence-band top is the perfect cell's highest level, moved by r²SCAN's step from its k-point to the true top, and the gap of 4.7 eV is HSE06's by our DFT code. These values leave out spin–orbit coupling, which narrows the ground state's gap by 0.41 eV.", "As the Fermi level rises through the gap, the defect's charge goes from +2 to +1, then 0. (+2/+1) lies 2.65 eV above the valence-band top and 2.05 eV below the conduction-band bottom. (+1/0) lies 2.74 eV above the valence-band top and 1.96 eV below the conduction-band bottom. No negative state was found to be stable in the gap.", "Counting from the valence-band top, the study from r²SCAN's energies, in the same gap, has (+2/+1) at 2.63 eV; (+1/0) at 2.80 eV.", "At a charge of +2, its nearest B (at first 1.46 Å away) moves about 0.45 Å outwards. At a charge of +1, with one unpaired electron and 75% of the atoms' spin on one Bi, its nearest B (at first 1.46 Å away) moves about 0.45 Å outwards. At a charge of 0, its nearest B (at first 1.46 Å away) moves about 0.35 Å outwards.", "No run was made at a negative charge, since the search stops where PBEsol shows no level of the defect's own for more electrons, so such a state isn't ruled out.", "The charge +1 is stable by only 0.05 eV, which is within this method's error, so it may not be stable at all. In such a compound of Bi, HSE06's gap may be too wide as well as too narrow, and the levels' depths err with it.", "The remaining notes are on the crystal's structure and ground state.", "The ground state's band edges weren't searched for again with spin–orbit coupling, so its gap with that may be too wide.", "Without spin–orbit coupling, a wide gap in r²SCAN of an oxide of Bi is typically within about 10% of the measured edge of absorption."]}, "run_times": {"this_property": ["Our DFT code, r²SCAN single point (68 atoms, 18 k-points): 20 s on 16 vCPUs (AMD EPYC).", "Our DFT code, HSE06 single point with band energies (68 atoms, 12 k-points, bands at 2 k-points): 6.1 min on 32 vCPUs (AMD EPYC).", "Our DFT code, r²SCAN single point with band energies (68 atoms, 30 k-points, bands at 4 k-points): 18 s on 16 vCPUs (AMD EPYC).", "Our DFT code, r²SCAN DFPT Γ-point phonons, permittivity and Born charges with their ground state (68 atoms, 18 k-points, further k-points of its own for the field's response): 7.0 min on 16 vCPUs (AMD EPYC).", "pydefect, finite-size charge corrections, 10 runs: 2 to 6 s each on 4 vCPUs (AMD EPYC), summing to 39 s.", "Its runs, timed or not, include those on the perfect crystal, and the semilocal search for the defect's structures."]}}